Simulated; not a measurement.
{"formula": "Pt6SnSb", "space_group": "P4/mmm", "property": "relaxed structure and formation energy", "method": {"name": "r²SCAN", "program": "our DFT code", "known_error": "On alloys and other crystals with few anions or none in our tests, it missed measured formation enthalpies by 0.05 eV per atom and volumes by 1.5% on average. Its competing phases and elements may have used any of our builds. Put on one zero, their energies agreed within 0.13 meV per atom in nine of ten, but about one magnetic run in fifty ended in another state."}, "notes": ["A learned potential took the relaxation's first steps, and DFT finished it. No distortion of lower symmetry was looked for, except any that an order of spins or orbitals brings, so the crystal may be unstable against one.", "The values with spin–orbit coupling rest on a further run, with no atom moved. All the others leave it out. In our tests on six compounds, our DFT code and VASP differed by 0.01 eV per atom on average in the coupling's effect on the formation energy.", "The hull is built from a list of measured and predicted phases of these elements, in the same method. Most of those were relaxed by a learned potential and then loosely by DFT, which in a few left the potential's cell as it was.", "In our tests the cohesive energies of 22 transition metals missed by 0.4 eV per atom on average, and a compound carries its elements' errors in proportion.", "The states at the Fermi level are averaged over about 0.1 eV.", "A label such as Pt1 counts that element's sites, in the structure's order.", "The formation energy is relative to fcc Pt, grey Sn and rhombohedral Sb.", "Our list of phases has no other structure of this formula, so none was compared.", "r²SCAN puts grey tin, the reference for Sn, about 0.1 eV per atom too far below white tin, the metal (against the real difference in Mehl et al., arXiv:2010.07168). So a metal's formation energy can be about 0.1 eV too high for each Sn atom, as our fit to measured intermetallics also finds, with a wide scatter. That changes its energy above the hull only where elemental Sn is a competing phase."], "structure": {"cell": {"a": 4.042, "c": 8.068}, "sites": [["Pt", "1a", 0, 0, 0], ["Pt", "1b", 0, 0, 0.5], ["Pt", "4i", 0, 0.5, 0.2485], ["Sn", "1c", 0.5, 0.5, 0], ["Sb", "1d", 0.5, 0.5, 0.5]], "relaxed_in": "r²SCAN", "before_relaxation": {"source": "a calculated one from the Alexandria database", "space_group": "P4/mmm", "cell": {"a": 4.082, "c": 8.104}, "sites": [["Pt", "1a", 0, 0, 0], ["Pt", "1b", 0, 0, 0.5], ["Pt", "4i", 0, 0.5, 0.2486], ["Sn", "1c", 0.5, 0.5, 0], ["Sb", "1d", 0.5, 0.5, 0.5]]}}, "values": {"formation_energy_eV_per_atom": -0.248, "energy_above_hull_meV_per_atom": 81, "cohesive_energy_eV_per_atom": 5.23, "band_gap_eV": 0.0, "states_at_fermi_level_per_eV_per_atom": 0.38, "unenhanced_sommerfeld_coefficient_mJ_per_K2_per_mol_of_atoms": 0.9, "density_g_per_cm3": 17.77, "volume_Å3_per_atom": 16.48, "magnetic_order": "none", "formation_energy_with_spin_orbit_eV_per_atom": -0.21, "band_gap_with_spin_orbit_eV": 0.0, "states_at_fermi_level_with_spin_orbit_per_eV_per_atom": 0.39, "dimensions_of_bonding": 3, "is_polar": false, "nearest_neighbours_Å": {"Pt–Pt": 2.85, "Pt–Sn": 2.85, "Pt–Sb": 2.86}, "neighbours": {"Pt1": "8 Pt at 2.85 Å and 4 Sn at 2.86 Å [cuboctahedron]", "Pt2": "4 Sb at 2.86 Å and 8 Pt at 2.86 Å [cuboctahedron]", "Pt3": "8 Pt (2 at 2.85 and 6 at 2.86 Å), 2 Sn at 2.85 Å and 2 Sb at 2.86 Å [cuboctahedron]", "Sn": "12 Pt (8 at 2.85 and 4 at 2.86 Å) [cuboctahedron]", "Sb": "12 Pt at 2.86 Å [cuboctahedron]"}, "lowest_mixture_of_other_formulas": [{"formula": "Pt3Sn", "space_group": "Pm-3m", "share_of_atoms": 0.5, "formation_energy_eV_per_atom": -0.393, "structure_is_from": "the Materials Project"}, {"formula": "Pt5Sb2", "space_group": "Cmcm", "share_of_atoms": 0.438, "formation_energy_eV_per_atom": -0.302, "structure_is_by_analogy": true}, {"formula": "Pt", "share_of_atoms": 0.062}], "energy_above_that_mixture_meV_per_atom": 81}, "notes_on_the_results": {"notes": ["No lower state came from starting with parallel spins."]}, "run_times": {"relaxation_and_ground_state": ["The learned potential PET-MAD, first guess at the structure, which DFT may not use (8 atoms): 10 s on 4 vCPUs (AMD EPYC).", "Our DFT code, r²SCAN single point, 5 runs (8 atoms): from 6 s (216 k-points, light settings) to 13 s (648 k-points) on 4 vCPUs (AMD EPYC), summing to 46 s.", "Our DFT code, r²SCAN relaxation (8 atoms, 294 k-points, 5 steps): 13 s on 4 vCPUs (AMD EPYC).", "Our DFT code, r²SCAN single point with band energies (8 atoms, 384 k-points, bands at 160 k-points): 16 s on 4 vCPUs (AMD EPYC).", "Our DFT code, r²SCAN single point with density of states (8 atoms, 144 k-points, 1,152-point k-mesh for the density of states): 14 s on 4 vCPUs (AMD EPYC).", "Our DFT code, r²SCAN+SOC single point with density of states (8 atoms, 144 k-points, 1,152-point k-mesh for the density of states): 16 s on 16 vCPUs (AMD EPYC).", "Together these used 11 vCPU-minutes."]}}